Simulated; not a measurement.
{"formula": "K2GeAs2", "space_group": "Ibam", "property": "point defect", "of": {"defect": "Ge on As's site"}, "method": {"name": "HSE06 supercell at one k-point, with the atoms held where r²SCAN+rVV10 left them after a search in PBEsol, and corrected for its size", "program": "VASP 6.6.1, with our DFT code for the band gap and the permittivities, and pydefect 0.10.1 for the correction"}, "notes": ["Charges from +1 to −1 were calculated, in a supercell of 50 atoms whose images lie 12.3 Å apart. There, at one mean-value k-point, away from Γ, VASP relaxed nine defect structures with PBEsol, and then, with r²SCAN+rVV10, the best at each charge that the defect held. A relaxation stops, often at its first step in the second functional, once it is predicted to gain under 4 meV more in the first or 8 meV in the second, and that gain is counted. One that runs out of steps may have up to 50 meV left. The size correction (after Kumagai and Oba) uses a static permittivity of 7.2 to 16.5 by axis.", "Only the nearest neighbours are listed, so longer bonds may be left out."], "caution": "The crystal's structure or ground state is in some doubt; see the notes after the results.", "structure": {"cell": {"a": 6.957, "b": 13.291, "c": 6.528}, "sites": [["K", "8j", 0.1662, 0.3575, 0], ["Ge", "4a", 0, 0, 0.25], ["As", "8j", 0.1736, 0.1039, 0]], "relaxed_in": "r²SCAN+rVV10", "starting_structure": "a measured one from the Crystallography Open Database"}, "values": {"host_band_gap_eV": 1.57, "stable_charges": [0, -1], "transition_levels": [{"charges": "0/-1", "above_valence_band_eV": 1.02, "below_conduction_band_eV": 0.56}]}, "ground_state": {"method": "r²SCAN+rVV10", "program": "our DFT code", "energy_above_hull_meV_per_atom": 0, "magnetic_order": "none"}, "notes_on_the_results": {"notes": ["VASP then ran HSE06 on three of the defect's structures and on the perfect cell, with the atoms held. Those are the states that were stable in r²SCAN or might become so, and the hybrid hasn't tested any other charge. The valence-band top is the perfect cell's highest level, moved by r²SCAN's step from its k-point to the true top, and the gap of 1.6 eV is HSE06's by our DFT code.", "As the Fermi level rises through the gap, the defect's charge goes from 0 to −1. (0/−1) lies 1.02 eV above the valence-band top and 0.56 eV below the conduction-band bottom. No positive state was found to be stable in the gap (though the crossing (+1/0) lies only 0.17 eV inside the valence band).", "Counting from the valence-band top, the study from r²SCAN+rVV10's energies, in the same gap, has (0/−1) at 0.95 eV.", "At a charge of −1, it has 2 Ge at 2.47 Å and 5 K at 3.31 to 3.54 Å, where As had 2 Ge at 2.46 Å and 5 K at 3.37 to 3.49 Å. At a charge of 0, with one unpaired electron and 59% of the atoms' spin on one Ge, it has 2 Ge at 2.49 Å and 5 K at 3.41 to 3.50 Å, where As had 2 Ge at 2.46 Å and 5 K at 3.37 to 3.49 Å.", "The remaining notes are on the crystal's structure and ground state.", "At its size, the gap in r²SCAN+rVV10 is typically 20 to 40% too narrow, by our tests, and can be under half the real one."], "on_the_method": {"known_error": "This sort of defect wasn't checked systematically, but donors' levels deeper than 0.1 eV were 0.3 eV from measured ones on average, and anion vacancies' 0.5 eV."}}, "run_times": {"this_property": ["Our DFT code, r²SCAN single point, 2 runs (10 atoms): 6 s (32 k-points) and 16 s (128 k-points) on 4 vCPUs (AMD EPYC).", "Our DFT code, r²SCAN single point with band energies, 3 runs (10 atoms, 32 k-points): from 12 s (bands at 17 k-points) to 22 s (bands at 61 k-points) on 4 vCPUs (AMD EPYC), summing to 46 s.", "Our DFT code, HSE06 single point with band energies (10 atoms, 48 k-points, bands at 2 k-points): 22 min on 16 vCPUs (Intel Xeon).", "Our DFT code, r²SCAN single point with band energies (10 atoms, 75 k-points, bands at 4 k-points): 14 s on 4 vCPUs (Intel Xeon).", "Our DFT code, r²SCAN DFPT Γ-point phonons, permittivity and Born charges with their ground state (10 atoms, 75 k-points, further k-points of its own for the field's response): 53 s on 16 vCPUs (Intel Xeon).", "pydefect, finite-size charge corrections, 10 runs: 2 to 3 s each on 4 vCPUs, summing to 22 s.", "Its runs, timed or not, include those on the perfect crystal, and the semilocal search for the defect's structures."]}}